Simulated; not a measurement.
{"formula": "Pd2GaSb", "space_group": "P2_1/c", "property": "orbital make-up of the electronic states", "method": {"name": "r²SCAN, with Löwdin's projections of the states", "program": "our DFT code", "known_error": "In our tests on 61 crystals, our DFT code and VASP agreed within 0.05 eV on a centre and 1 point on a share nine times in ten, but another choice of orbitals often changes a share by 10 to 60% of itself, and typically moves a centre by 0.1 eV, or by 0.3 for an early metal's d and 0.7 for a metal's p."}, "notes": ["Our DFT code projects the states on free atoms' orbitals, made orthogonal by Löwdin's method, and our own script averages over energy, so counts and shares are approximate.", "A shell's centre is the mean energy of the middle 80% of its filled states, over all its element's atoms, and its marks are the means around their 10% and 90% points. Its count includes its share of the bonds, so a formally empty shell has one too.", "Energies are from the Fermi level, and states are counted down to −12 eV, or −17 for Ga 4s, Ga 4p, Sb 5s and Sb 5p. A shell may have gaps between its marks, so its centre is a mean and needn't be a level. Weight in a distant band can pull a mark far out, and the centre too.", "Densities of states are of both spins, and are converged to about 5%, except beside narrow peaks and in dips. Those at the Fermi level are averaged over about 0.1 eV, so beside a steep edge they take in its tail.", "The rest of the states lies in shells that aren't named, such as most elements' outer s, or in no orbital, as between the atoms. Most metals' empty p shells aren't projected on, so their neighbours' counts and shares take in part of that weight.", "These states are calculated without spin–orbit coupling, which would split Sb 5p."], "values": {"filled_shells": {"Pd 4d": {"electrons_per_atom": 9.3, "centre_eV": -3.7, "lower_mark_eV": -5.4, "upper_mark_eV": -2.2}, "Ga 4s": {"electrons_per_atom": 1.2, "centre_eV": -6.72, "lower_mark_eV": -8.7, "upper_mark_eV": -1.8}, "Ga 4p": {"electrons_per_atom": 2.0, "centre_eV": -3.71, "lower_mark_eV": -8.1, "upper_mark_eV": -0.9}, "Sb 5s": {"electrons_per_atom": 1.6, "centre_eV": -9.75, "lower_mark_eV": -11.7, "upper_mark_eV": -2.6}, "Sb 5p": {"electrons_per_atom": 3.2, "centre_eV": -3.97, "lower_mark_eV": -6.7, "upper_mark_eV": -0.9}}, "states_at_the_fermi_level_per_eV_per_atom": 0.29, "mean_states_per_eV_per_atom_in_ranges_from_the_fermi_level": {"−1.5 to 0 eV": 0.35, "−0.3 to 0 eV": 0.27, "0 to 0.3 eV": 0.3, "0 to 1.5 eV": 0.35}, "shares_at_the_fermi_level_percent": {"Pd 4d": 31, "Sb 5p": 30, "Ga 4p": 18, "Sb 5s": 8, "Ga 4s": 7, "the rest": 6}, "states_at_the_fermi_level_per_eV_per_atom_of_its_element": {"Pd 4d": 0.18, "Ga 4s": 0.075, "Ga 4p": 0.2, "Sb 5s": 0.089, "Sb 5p": 0.35}}, "structure": {"cell": {"a": 7.2, "b": 6.573, "c": 6.05, "beta": 90.18}, "sites": [["Pd", "4e", 0.1028, 0.1919, 0.4972], ["Pd", "4e", 0.3488, 0.7028, 0.0085], ["Ga", "4e", 0.1173, 0.5638, 0.309], ["Sb", "4e", 0.3672, 0.0851, 0.1988]], "relaxed_in": "r²SCAN", "starting_structure": "a calculated one from the Alexandria database"}, "ground_state": {"method": "r²SCAN", "program": "our DFT code", "energy_above_hull_meV_per_atom": 33, "magnetic_order": "none"}, "notes_on_the_results": {"notes": ["Within 1.5 eV of the Fermi level the density of states, per eV and atom and averaged over about 0.1 eV, is highest (0.59) at the lower end of that range. Within 1.5 eV of the Fermi level it is lowest (0.24) at −0.30 eV."]}, "run_times": {"this_property": ["Our DFT code, r²SCAN single point with density of states (16 atoms, 180 k-points, 990-point k-mesh for the density of states): 68 s on 16 vCPUs (AMD EPYC)."]}}